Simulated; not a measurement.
{"formula": "Mg2Rh5BeB2", "space_group": "P4/mbm", "property": "Seebeck coefficient against doping and temperature", "of": {"carriers": "electrons"}, "method": {"name": "Boltzmann equation at a constant relaxation time, on r²SCAN's bands with spin–orbit coupling", "program": "The DFT code and BoltzTraP2 26.3.1", "known_error": "In our tests on six undoped semimetals at 300 K, it had the wrong sign in four, and missed the measured coefficients by 9 to 177 μV/K. In later tests with the DFT code on ScAs and WSi₂, whose bands overlap by over 1 eV, it had the right signs, and missed their small coefficients by up to 7 μV/K. Our only test on a doped crystal whose bands overlap by over 0.1 eV in r²SCAN was Cu₃SbSe₄, which is really a semiconductor, and there it missed measured coefficients by up to 340 μV/K. Our checks add no k-points between the lines that a note describes, so a value can occasionally be off by several times what they show, above all where many bands cross near an edge, as in a supercell."}, "notes": ["Each mass is that of one parabolic band with as many electrons and the same conductivity or Seebeck coefficient. Those are of the electrons alone, and count the undoped crystal's own among them. The Seebeck mass is null where no such band was found.", "The values without an axis are for grains of all orientations side by side.", "While one sign of carrier conducts, the coefficient depends on how the relaxation time changes with energy, and not on its length. The second set of values has scattering in proportion to the density of states, which in doped crystals missed measurements by more, nearly always falling short, and sometimes had the wrong sign. Among undoped semimetals it had the measured sign in CoSi, NbP, NbAs, TaAs and ScAs, but on r²SCAN's bands not in Fe₂VAl.", "Doping only moves the Fermi level in the static crystal's bands, which is crude at 10²¹ per cm³. Phonon drag and polarons are left out, and whether the crystal can be so doped or so heated isn't calculated."], "caution": "Some of these results are doubtful; see the notes after them.", "structure": {"cell": {"a": 9.141, "c": 2.867}, "sites": [["Mg", "4g", 0.1752, 0.6752, 0], ["Rh", "2c", 0, 0.5, 0.5], ["Rh", "8j", 0.0702, 0.2073, 0.5], ["Be", "2a", 0, 0, 0], ["B", "4g", 0.37, 0.87, 0]], "relaxed_in": "r²SCAN", "starting_structure": "a calculated one from the Materials Cloud three-dimensional crystals database, as copied in the data set Massive Atomic Diversity"}, "values": {"net_doping_per_cm3": [1e+18, 1e+19, 1e+20, 1e+21], "seebeck_coefficient_microvolt_per_K": {"300 K": [1, 1, 1, 2], "600 K": [4, 4, 4, 5], "900 K": [8, 8, 8, 9]}, "seebeck_coefficient_with_scattering_by_density_of_states_microvolt_per_K": {"300 K": [-1, -1, -1, 0], "600 K": [0, 0, 0, 0], "900 K": [-1, -1, -1, 1]}, "seebeck_coefficient_by_axis_microvolt_per_K": {"a": {"300 K": [-7, -7, -7, -6], "600 K": [-9, -9, -9, -8], "900 K": [-7, -7, -7, -7]}, "c": {"300 K": [5, 5, 5, 5], "600 K": [10, 10, 10, 11], "900 K": [15, 15, 15, 17]}}, "conductivity_over_relaxation_time_1e18_per_ohm_m_s": {"300 K": [470, 470, 470, 460], "600 K": [470, 470, 470, 460], "900 K": [460, 460, 460, 460]}, "conductivity_over_relaxation_time_by_axis_1e18_per_ohm_m_s": {"a": {"300 K": [230, 230, 230, 240], "600 K": [230, 230, 230, 240], "900 K": [230, 230, 230, 240]}, "c": {"300 K": [940, 940, 940, 910], "600 K": [940, 930, 930, 910], "900 K": [920, 920, 920, 900]}}, "undoped_seebeck_coefficient_microvolt_per_K": {"300 K": 1, "600 K": 4, "900 K": 8}, "undoped_seebeck_coefficient_with_scattering_by_density_of_states_microvolt_per_K": {"300 K": -1, "600 K": 0, "900 K": -1}, "undoped_seebeck_coefficient_by_axis_microvolt_per_K": {"a": {"300 K": -7, "600 K": -9, "900 K": -7}, "c": {"300 K": 5, "600 K": 10, "900 K": 15}}, "undoped_conductivity_over_relaxation_time_1e18_per_ohm_m_s": {"300 K": 470, "600 K": 470, "900 K": 460}, "undoped_conductivity_over_relaxation_time_by_axis_1e18_per_ohm_m_s": {"a": {"300 K": 230, "600 K": 230, "900 K": 230}, "c": {"300 K": 940, "600 K": 940, "900 K": 920}}, "undoped_carriers_of_each_sign_per_cm3": {"300 K": 9.4e+21, "600 K": 9.4e+21, "900 K": 9.4e+21}, "fermi_level_above_the_conduction_band_bottom_eV": {"300 K": [0.8, 0.8, 0.81, 0.85], "600 K": [0.8, 0.8, 0.81, 0.85], "900 K": [0.81, 0.81, 0.81, 0.85]}, "conductivity_mass_in_electron_masses": {"300 K": [1.6, 1.6, 1.6, 1.6], "600 K": [1.6, 1.6, 1.6, 1.6], "900 K": [1.6, 1.6, 1.6, 1.6]}, "seebeck_mass_in_electron_masses": {"300 K": [null, null, null, null], "600 K": [null, null, null, null], "900 K": [0.32, 0.32, 0.32, 0.3]}, "overlap_of_these_bands_eV": 1.66}, "ground_state": {"method": "r²SCAN", "program": "dft", "energy_above_hull_meV_per_atom": 0, "magnetic_order": "none"}, "notes_on_the_results": {"notes": ["The undoped crystal's own electrons and holes change the coefficient by 10 μV/K or more up to 10²¹ per cm³ at 300 K, up to 10²¹ at 600 K and up to 10²¹ at 900 K, and the second set's often at heavier doping and lower temperature too. Those values, of which some even have their sign reversed, hang on the overlap, and on giving electrons and holes the same relaxation time. r²SCAN can close a real gap.", "The bands have an overlap of 1.66 eV, against an overlap of 1.68 eV without spin–orbit coupling. A narrow gap or an overlap can change much with the method, and these results with it.", "Within 0.3 eV of their bottom, the conduction bands have minima at a point near k = (0.5, 0.44, 0.07) (2 valleys), at a point near k = (0.5, 0.12, 0.14) (8 valleys, 0.06 eV higher), at a point near k = (0, 0, 0.12) (2 valleys, 0.11 eV higher) and at a point near k = (0.08, 0.06, 0) (one valley, 0.12 eV higher). Here k is in the reciprocal axes of the conventional cell. Valleys with a barrier of under 15 meV between them count as one. Where two bands cross, the interpolation can make the crossing look like a valley.", "The sums count the calculated bands' states within 1.2 eV of the band edges, with BoltzTraP2's limit on the Fermi function's argument (fd._FD_XMAX) set to 60. For the second set, our script finds the mean squared velocity at each energy in bins of 0.005 meV, on up to eight randomly shifted k-meshes.", "BoltzTraP2 interpolated the bands from 1,912 k-points that symmetry leaves distinct, and misses further points in and around the overlap by about 4 meV. The crystal's lattice planes lie up to 9.1 Å apart, so each k-point near a band edge was put on a line of 16 across the zone, at right angles to those planes. As a check, the sums were repeated with lines of half as many, and on a coarser mesh of the interpolated bands, each time with other random shifts. That changes the given tables of Seebeck coefficients and conductivities by 2% or less, with a coefficient's size taken as at least 86 μV/K and at most 500.", "If the real crystal has a gap, even HSE06 may leave it too narrow or closed, since the structure was relaxed without one, which can move the bonds that set it.", "The undoped values hang on the overlap, and the coefficient above all on the assumption that electrons and holes have the same relaxation time. At 300 and 900 K the two sets disagree even in its sign, so the bands alone don't settle it.", "No doping that was calculated gives the coefficient the carriers' own sign, so they have no power factor."]}, "run_times": {"this_property": ["r²SCAN+SOC single point with band energies, 6 runs (20 atoms, 224 k-points): from 42 s (bands at 30 k-points) to 2.2 min (bands at 138 k-points) on 16 vCPUs, summing to 7.9 min.", "r²SCAN+SOC single point with band energies, 8 runs (20 atoms, 224 k-points): from 62 s (bands at 158 k-points) to 9.8 min (bands at 159 k-points) on 16 vCPUs (Intel Xeon), summing to 31 min.", "BoltzTraP2, band interpolation and Boltzmann transport, 3 runs (20 atoms, 30 bands): from 56 s (1,373 irreducible k-points) to 1.8 min (1,912 irreducible k-points) on 4 vCPUs (AMD EPYC), summing to 4.0 min.", "BoltzTraP2, band interpolation and search for valleys (20 atoms, 30 bands, 653 irreducible k-points): 11 s on 4 vCPUs (AMD EPYC).", "Together these used 11 vCPU-hours."]}}